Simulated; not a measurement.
{"reaction": "BiH2(iPr) → BiH + C3H8", "what": "Reductive elimination of H–iPr from dihydrido(isopropyl)bismuth, in the gas", "ligands": {"iPr": "isopropyl"}, "about": "Each species is calculated as one uncharged molecule in vacuum, in its lowest form found, whatever its form in a real solid, liquid or vapour. Molecules are chosen to fill series, and some have never been made.", "series": ["Reductive elimination of H–iPr from MH2(iPr), in the gas", "Reductive elimination of H–X from BiH2X, in the gas"], "method": {"program": "The DFT code, in Gaussian basis sets, with all electrons and scalar relativity (X2C).", "structures": "Shapes, conformers and spins were searched with the learned potential OrbMol-v2. The lowest few of each spin were then relaxed in PBE0-D3(BJ), which also gave the harmonic vibrations. That used x2c-TZVPPall on C and H, and the energies' basis on other atoms.", "energies": "Single points on those structures, each with a search for lower electronic states, in x2c-TZVPPall (quadruple zeta from K on) with added diffuse functions, and with no counterpoise correction. Open shells are unrestricted, and so is a singlet where that lowers it. Each species has the spin that is lowest in ωB97M-V, which is the main method. ωB97M(2) is a double hybrid.", "CCSD(T)": "On restricted Hartree–Fock orbitals, in x2c-TZVPPall, plus MP2's change on going to x2c-QZVPPall with added diffuse functions. Hf to Hg instead have cc-pwCVTZ-PP and cc-pwCVQZ-PP, with core potentials. The valence is correlated, with any shells just under it, and the rest is frozen. It isn't extrapolated to a complete basis.", "thermal_terms": "An ideal gas at 1 bar, of rigid rotors with PBE0-D3(BJ)'s unscaled harmonic vibrations. The entropy of modes under about 100 cm⁻¹ is damped by Grimme's formula. Only one conformer counts, so entropies and free energies of floppy molecules are rough. All the methods share these terms, and the spin–orbit shift.", "charges_and_bond_orders": "Intrinsic charges and spin populations come from the DFT code's own form of intrinsic atomic orbitals, and bond orders are Wiberg–Mayer indices in similar orbitals.", "spin_orbit_coupling": "Its shift is that of self-consistent two-component PBE0, in a triple-zeta basis with spin–orbit core potentials on heavy atoms. A light degenerate radical has its first-order lowering instead, and a free F, Cl or Br atom has its hydride's shift plus that lowering (an atom's from the DFT code's built-in PBE atom)."}, "check_against_measurements": "This reaction counts as unchecked, as the check had too few cases like it. On 16 measured enthalpies of reductive elimination (of H2, CH4, SiH4 or a halogen, mostly from groups 13 and 14), ωB97M-V is off by a mean of 11 kJ/mol (3.7%), and passes the marks that were set beforehand.", "check_of_the_search": "Of 139 random reactions that were searched again, with 2.5 times the effort and other random starts, 0 of 263 species and 2 of 32 saddles came out over 4 kJ/mol lower. The largest fall in a barrier was 41 kJ/mol (13%). The reaction enthalpies moved by a mean of 0.1 kJ/mol (0.04%). That leaves out 1 whose repeat hadn't ended.", "doubts": ["BiH has a degenerate ground state, whose spin–orbit lowering (about 30 kJ/mol to first order) is treated only roughly, and may be missed in part or wholly. Every method shares that error."], "products_less_reactants": {"enthalpy_at_298_K_kJ_per_mol": {"ωB97M-V": -26.9, "PBE0-D3(BJ)": -19.3, "r²SCAN-D4": -26.2, "ωB97M(2)": -22.4, "CCSD(T)": -21.9}, "agreement": "The 5 values agree on its sign. They span 8 kJ/mol, or 28% of ωB97M-V's.", "its_parts_kJ_per_mol": {"ωB97M-V electronic energy": 8.1, "spin–orbit shift": -42.8, "PBE0-D3(BJ) zero-point energy": 5.7, "heating to 298 K": 2.1}, "PBE0-D3(BJ)_entropy_at_298_K_J_per_mol_K": 129, "ωB97M-V_Gibbs_energy_at_1_bar_kJ_per_mol": {"298 K": -65, "500 K": -91, "700 K": -116}, "D3(BJ)_dispersion's_part_of_PBE0's_value_kJ_per_mol": 11.6}, "barrier": {"path": "One step, in the reactant's spin, in which a hydrogen moves from the centre to the ligand, which leaves. No other mechanism was searched, and one may be faster. No saddle in the product's spin was searched, nor the crossing to it, so the real rate may be higher or lower by powers of ten.", "search": "It's the lowest found in 16 tries with the learned potential OrbMol-v2, refined in PBE0-D3(BJ). Only the potential's own saddle, which lies close by, was followed downhill to both sides.", "check_against_measurements": "This reaction counts as unchecked, as the check had too few cases like it. A check on 9 measured activation energies (of β-hydride elimination from alkyls of B, Al and Ga, and of the decay of SiH4, Si2H6 and GeH4) missed its marks, as only 5 gave a saddle in PBE0. With ωB97M-V added for such saddles, 9 of the same cases give one, and ωB97M-V is off by a mean of 10 kJ/mol (6.3%), and most on Si2H6, whose saddle lies under its products. Its changes between like molecules are 83% off, and too few are clear for a verdict.", "notes": ["The saddle is a singlet, and leads to products of that spin or to their complex. Reaching the triplet product needs a change of spin, and a saddle in that spin may lie lower."], "from_the_separate_reactants_to_the_saddle_without_tunnelling": {"enthalpy_at_298_K_kJ_per_mol": {"ωB97M-V": 144.6, "PBE0-D3(BJ)": 139.1, "r²SCAN-D4": 136.9, "ωB97M(2)": 143.9, "CCSD(T)": 142.2}, "agreement": "The 5 values agree on its sign. They span 8 kJ/mol, or 5% of ωB97M-V's.", "its_parts_kJ_per_mol": {"ωB97M-V electronic energy": 159.3, "spin–orbit shift": -11.4, "PBE0-D3(BJ) zero-point energy": -2.4, "heating to 298 K": -0.9}, "PBE0-D3(BJ)_entropy_at_298_K_J_per_mol_K": 1, "ωB97M-V_Gibbs_energy_at_1_bar_kJ_per_mol": {"298 K": 144, "500 K": 144, "700 K": 144}, "D3(BJ)_dispersion's_part_of_PBE0's_value_kJ_per_mol": -0.5}, "saddle_in_PBE0-D3(BJ)": {"imaginary_wavenumber_cm⁻¹": 1173, "breaking": [{"bond": "Bi–H", "length_Å": 1.821, "order": 0.67}, {"bond": "Bi–C", "length_Å": 2.542, "order": 0.66}], "forming": [{"bond": "C–H", "length_Å": 1.554, "order": 0.3}], "moving_hydrogen's_intrinsic_charge_e": 0.07, "centre's_intrinsic_charge_e": 0.06, "atoms_Å": "Bi 0.000 0.000 0.000; H -1.613 0.837 -0.118; H -0.898 -1.547 -0.073; C -0.852 2.211 -2.155; C -1.632 1.018 -1.661; C -1.873 -0.072 -2.678; H -1.452 2.777 -2.877; H 0.072 1.901 -2.646; H -0.594 2.897 -1.345; H -2.609 1.366 -1.304; H -0.937 -0.397 -3.133; H -2.533 0.307 -3.471; H -2.356 -0.943 -2.236"}}, "rates": {"method": "Transition-state theory for this one path, with no tunnelling or recrossing. It's capped where the step or its reverse would outrun the collisions of hard spheres 5 Å across. No saddle in the product's spin was searched, nor the crossing to it, so the real rate may be higher or lower by powers of ten. It's the forward rate alone, in the high-pressure limit, so a small molecule at a reactor's pressure can be far slower, and a surface far faster. The rates aren't checked against measurements, and an error of 10 kJ/mol changes one 8-fold at 300 °C. The methods share their entropies, whose error can be tenfold too, and isn't in the spread.", "200 °C": {"log10_of_the_rate_per_s": {"ωB97M-V": -2.9, "PBE0-D3(BJ)": -2.3, "r²SCAN-D4": -2.1, "ωB97M(2)": -2.8, "CCSD(T)": -2.7}, "spread_across_methods_in_powers_of_ten": 0.9, "in_ωB97M-V": {"set_by": "the saddle", "ΔH_kJ_per_mol": 143, "log10_of_the_prefactor_of_exp(−ΔH/RT)_per_s": 12.9}}, "300 °C": {"log10_of_the_rate_per_s": {"ωB97M-V": -0.1, "PBE0-D3(BJ)": 0.4, "r²SCAN-D4": 0.6, "ωB97M(2)": 0.0, "CCSD(T)": 0.2}, "spread_across_methods_in_powers_of_ten": 0.7, "in_ωB97M-V": {"set_by": "the saddle", "ΔH_kJ_per_mol": 143, "log10_of_the_prefactor_of_exp(−ΔH/RT)_per_s": 13.0}}, "400 °C": {"log10_of_the_rate_per_s": {"ωB97M-V": 2.0, "PBE0-D3(BJ)": 2.4, "r²SCAN-D4": 2.6, "ωB97M(2)": 2.0, "CCSD(T)": 2.1}, "spread_across_methods_in_powers_of_ten": 0.6, "in_ωB97M-V": {"set_by": "the saddle", "ΔH_kJ_per_mol": 142, "log10_of_the_prefactor_of_exp(−ΔH/RT)_per_s": 13.0}}}, "species": [{"species": "BiH2(iPr)", "name": "dihydrido(isopropyl)bismuth", "formula": "C3H9Bi", "spin": "singlet", "starts_relaxed": {"by the learned potential": 24, "by DFT, until clearly higher": 2}, "in_PBE0-D3(BJ)": {"bonds_to_the_centre": [{"ligand": "H", "count": 2, "distances_Å": {"Bi–H": 1.789}, "bond_order": 0.98, "relaxed_force_constant_N_per_m": 195, "ligand's_intrinsic_charge_e": -0.11}, {"ligand": "iPr", "count": 1, "distances_Å": {"Bi–C": 2.28}, "bond_order": 0.92, "relaxed_force_constant_N_per_m": 162, "ligand's_intrinsic_charge_e": -0.16}], "angles_degrees": {"C–Bi–H": [93], "H–Bi–H": [91]}, "centre's_charge_e": {"intrinsic": 0.38, "Bader": 0.83}, "dipole_moment_D": 1.06, "highest_filled_level_eV": -6.77, "orbital_gap_eV": 6.21, "zero_point_energy_kJ_per_mol": 276.7, "entropy_at_298_K_J_per_mol_K": 354, "strongest_harmonic_infrared_bands_[cm⁻¹,km/mol]": [[572, 46], [1173, 35], [1813, 490], [3018, 96], [3116, 45]], "atoms_Å": "Bi 0.000 0.000 0.000; H -0.447 1.199 1.250; H -1.287 -1.104 0.574; C -0.743 2.268 -2.024; C -1.353 0.958 -1.565; C -1.564 -0.015 -2.707; H -1.377 2.744 -2.781; H 0.240 2.117 -2.480; H -0.625 2.977 -1.202; H -2.295 1.143 -1.049; H -0.620 -0.273 -3.196; H -2.211 0.427 -3.475; H -2.034 -0.943 -2.376"}}, {"species": "BiH", "name": "bismuth monohydride", "formula": "HBi", "spin": "triplet", "⟨S²⟩_in_ωB97M-V": 2.005, "spins_tried": ["singlet", "triplet"], "starts_relaxed": {"by the learned potential": 18, "by DFT, until clearly higher": 2}, "in_PBE0-D3(BJ)": {"bonds_to_the_centre": [{"ligand": "H", "count": 1, "distances_Å": {"Bi–H": 1.792}, "bond_order": 0.99, "relaxed_force_constant_N_per_m": 194, "ligand's_intrinsic_charge_e": -0.09}], "centre's_charge_e": {"intrinsic": 0.09, "Bader": 0.29}, "centre's_intrinsic_spin_population": 2.06, "dipole_moment_D": 0.66, "highest_filled_level_eV": -6.15, "orbital_gap_eV": 3.42, "zero_point_energy_kJ_per_mol": 10.8, "entropy_at_298_K_J_per_mol_K": 214, "strongest_harmonic_infrared_bands_[cm⁻¹,km/mol]": [[1811, 232]], "atoms_Å": "Bi 0.000 0.000 0.000; H -0.210 0.771 1.604"}}, {"species": "C3H8", "name": "propane", "formula": "C3H8", "smiles": "CCC", "spin": "singlet"}], "run_times": ["search over shapes, conformers and spins, with the learned potential OrbMol-v2, 3 runs (2 to 13 atoms): 14 to 41 s each on 4 vCPUs (AMD EPYC).", "PBE0-D3(BJ) relaxations and vibrations, in the DFT code (13 atoms): 154 s on 8 vCPUs (AMD EPYC).", "single points in four functionals, with PBE0's charges and bond orders, in the DFT code, 2 runs (13 atoms): 92 to 115 s each on 8 vCPUs (AMD EPYC).", "PBE0-D3(BJ) relaxations and vibrations, in the DFT code, 2 runs (2 to 11 atoms): 12 to 52 s each on 4 vCPUs (AMD EPYC).", "single points in four functionals, with PBE0's charges and bond orders, in the DFT code, 2 runs (2 to 11 atoms): 19 to 34 s each on 4 vCPUs (AMD EPYC).", "PBE0 single points without and with spin–orbit coupling, in the DFT code, 4 runs (2 to 13 atoms): 5 to 15 s each on 4 vCPUs (AMD EPYC).", "CCSD(T) in a triple-zeta basis, and MP2 in a quadruple-zeta one, in the DFT code, 2 runs (13 atoms): 51 to 71 s each on 16 vCPUs (AMD EPYC).", "CCSD(T) in a triple-zeta basis, and MP2 in a quadruple-zeta one, in the DFT code (2 atoms): 8 s on 4 vCPUs (AMD EPYC).", "CCSD(T) in a triple-zeta basis, and MP2 in a quadruple-zeta one, in the DFT code (11 atoms): 12 s on 8 vCPUs (AMD EPYC).", "search for the saddle point, with the learned potential OrbMol-v2 (13 atoms): 136 s on 4 vCPUs (AMD EPYC).", "PBE0-D3(BJ) saddle search and vibrations, in the DFT code (13 atoms): 112 s on 8 vCPUs (AMD EPYC)."]}